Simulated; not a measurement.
{"material": "amorphous Si₆₀Ba₄₀ oxynitride with 20% N", "family": "silicate glasses and oxynitrides", "design": {"base": "Si", "second": "Ba", "second_percent": 40, "third": null, "third_percent": 0, "fourth": null, "fourth_percent": 0, "nitrogen": 20}, "nominal_atomic_percent": {"Ba": 16.3, "N": 11.85, "O": 47.41, "Si": 24.44}, "method": "The learned potential PET-MAD-S 1.6 cooled 6 melts of about 101 atoms (starting temperature 3900 to 4400 K) at 85 to 96 K/ps, with its pressure corrected to DFT's, to 45% of their starting temperature, and then to 300 K in a few ps. r²SCAN+rVV10 then relaxed each glass's atoms and volume at 0 K. Springs kept the hot anions from pairing. So fast a quench leaves more disorder than a real glass has, and the composition may really crystallise or unmix. VASP then calculated the cells in r²SCAN+rVV10 at one k-point, without spin. A cell counts as relaxed if no force is over 0.15 eV/Å. A learned potential proposes how the ions follow a strain or a field, and directions in which it slides are pinned. That can leave one cell's modulus a fifth too high. The moduli are Voigt's averages, an upper bound. Neighbours are counted within 1.32 times the cation's usual distance to its three nearest anions, and their means are over the cations. The mean bond length averages each kind of bond's median. The formation energy is from the elements' crystals and molecules, whose runs had their own cutoff and k-meshes, with no correction. The electrons' responses are plain r²SCAN's. The spectrum is of independent electrons on a finer mesh, with the empty bands raised by HSE06's shift. Tauc's line is fitted where α is 30,000 to 200,000 per cm, and no gap is given where it ends well below the cells' lowest transitions. The index is at 633 nm, from ε∞ in a finite field, with that spectrum's dispersion.", "check_against_measurements": {"summary": "Against measurements on dense films and bulk glasses of oxides and oxynitrides, this method's mean error, and its root-mean-square error in a change, were: density 1% low and 5% (45 cases); Young's modulus 18% low and 21% (29 cases); index 1% high and 3% (34 cases); dielectric constant κ 3% low and 37% (76 cases); Tauc gap 13% low and 23% (31 cases, and 1 with no value). Over amorphous materials of all sorts, they were 1% high and 2% for 50 bond lengths, and 1% high and 13% for 53 coordination numbers. No formation energy or thermal conductivity was compared.", "properties": {"density": {"bar": "met", "least_change_taken_as_resolved": "12%"}, "Young's modulus": {"bar": "missed, with an error in a change of 21% (23% among films), against a bar of 11% and 64% for predicting no change", "least_change_taken_as_resolved": "26%"}, "refractive index": {"bar": "missed, with an error in a change of 4.1% among films, against a bar of 3.5% and 19% for predicting no change", "least_change_taken_as_resolved": "7%"}, "dielectric constant κ": {"bar": "missed, with an error in a change of 37% (45% among films), against a bar of 15% and 90% for predicting no change", "least_change_taken_as_resolved": "45%"}, "Tauc gap": {"bar": "missed, with an error in a change of 23%, against a bar of 9% and 39% for predicting no change", "least_change_taken_as_resolved": "26%"}, "mean bond length": {"bar": "missed, with an error in a change of 2.7% among films, against a bar of 2% and 22% for predicting no change", "least_change_taken_as_resolved": "4%"}, "mean coordination number": {"bar": "missed, with an error in a change of 13% (15% among films), against a bar of 10% and 69% for predicting no change", "least_change_taken_as_resolved": "17%"}}}, "density_g_per_cm3": {"mean": 4.042, "standard_error": 0.038, "cells": 6}, "youngs_modulus_gpa": {"mean": 63.594, "standard_error": 2.716, "cells": 5}, "refractive_index": {"mean": 1.741, "standard_error": 0.003, "cells": 4}, "static_dielectric_constant": {"mean": 10.917, "standard_error": 0.341, "cells": 4}, "tauc_gap_ev": {"mean": 4.87, "standard_error": 0.159, "cells": 4}, "mean_coordination": {"mean": 5.409, "standard_error": 0.046, "cells": 6}, "mean_bond_length_angstrom": {"mean": 2.304, "standard_error": 0.005, "cells": 6}, "formation_energy_ev_per_atom": {"mean": -2.74, "standard_error": 0.01, "cells": 6}, "reuss_lower_bound_on_youngs_modulus_gpa": 55.928, "neighbours": {"Ba": {"N": {"number": 1.303, "median_distance_angstrom": 2.863}, "O": {"number": 6.232, "median_distance_angstrom": 2.805}}, "N": {"Ba": {"number": 1.792, "median_distance_angstrom": 2.863}, "Si": {"number": 2.194, "median_distance_angstrom": 1.694}}, "O": {"Ba": {"number": 2.15, "median_distance_angstrom": 2.805}, "Si": {"number": 1.505, "median_distance_angstrom": 1.646}}, "Si": {"N": {"number": 1.068, "median_distance_angstrom": 1.694}, "O": {"number": 2.919, "median_distance_angstrom": 1.646}}}, "spectrum": {"note": "Near and below the gap it includes the defect states that so fast a quench leaves.", "photon_energy_ev": [3.9, 4.4, 4.9, 5.4, 5.9, 6.4, 6.9, 7.4, 7.9], "epsilon_2": [0.002, 0.012, 0.047, 0.134, 0.326, 0.628, 1.012, 1.446, 1.945]}, "notes_on_the_results": {"remarks": ["Cell 2 gave no elastic constants. They came out unstable, which this method's noise can cause.", "HSE06's highest filled and lowest empty levels at Γ, which may be a defect's, lie 4.15, 4.86, 3.48, 3.92 eV apart in the cells. It puts the six levels on each side of the gap 0.94 eV further apart, on average, than r²SCAN does.", "Tauc's line is fitted to the cells' mean r²SCAN spectrum of independent electrons, raised by that much, where α is 30,000 to 200,000 cm⁻¹. α first reaches 10,000 cm⁻¹ at 5.20 eV and 100,000 cm⁻¹ at 6.40 eV.", "The cells' own indices are 1.736, 1.748, 1.735, 1.746, and those cells' mean density is 4.051 g/cm³."]}, "run_times": ["melt and quench on the learned potential PET-MAD-S 1.6 (with VASP's single points, to correct its pressure), 6 runs (100 to 103 atoms): 4,099 to 9,682 s each on 4 vCPUs (AMD EPYC, Intel Xeon).", "r²SCAN+rVV10 relaxation in VASP, 6 runs (100 to 103 atoms): 643 to 1,354 s each on 16 vCPUs (AMD EPYC, Intel Xeon).", "r²SCAN response to a field in VASP, 4 runs (100 to 103 atoms): 866 to 1,842 s each on 16 vCPUs (AMD EPYC, Intel Xeon).", "r²SCAN+rVV10 force constants in VASP, 4 runs (100 to 103 atoms): 587 to 1,056 s each on 16 vCPUs (AMD EPYC, Intel Xeon).", "r²SCAN+rVV10 elastic constants in VASP, 5 runs (100 to 103 atoms): 969 to 1,744 s each on 16 vCPUs (AMD EPYC, Intel Xeon).", "HSE06 levels in VASP, 4 runs (100 to 103 atoms): 194 to 288 s each on 16 vCPUs (AMD EPYC, Intel Xeon).", "r²SCAN optical spectrum in VASP, 4 runs (100 to 103 atoms): 901 to 1,084 s each on 16 vCPUs (AMD EPYC, Intel Xeon).", "r²SCAN+rVV10 elastic constants in VASP, with no result: 1,697 s on 16 vCPUs (AMD EPYC)."]}